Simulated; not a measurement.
{"formula": "CaMgSi", "space_group": "Pnma", "property": "point defect", "of": {"defect": "Ca vacancy"}, "method": {"name": "r²SCAN supercell at one k-point, searched from several starting structures in PBEsol, corrected for its size, and set against HSE06's band edges", "program": "VASP 6.6.1, with our DFT code for the band edges and the permittivity, and pydefect 0.10.1 for the correction", "known_error": "This sort of defect wasn't checked systematically, but donors' levels deeper than 0.1 eV were 0.4 eV from measured ones on average, and anion vacancies' 0.6 eV; formation energies were 0.5 eV off for Schottky and Frenkel pairs, nearly all in halides, and a like calculation of neutral oxygen vacancies was 0.8 eV off."}, "notes": ["Charges from +2 to −2 were calculated, in a supercell of 48 atoms whose images lie 11.1 Å apart. There, at one mean-value k-point, away from Γ, VASP relaxed 19 defect structures with PBEsol, and then, with r²SCAN, the best at each charge that the defect held. A relaxation stops, often at its first step in the second functional, once it is predicted to gain under 4 meV more in the first or 8 meV in the second, and that gain is counted. One that runs out of steps may have up to 50 meV left. The size correction (after Kumagai and Oba) uses a static permittivity of 24 to 28 by axis, from our DFT code's perturbation theory with r²SCAN. That functional gives this crystal a direct gap of only 0.18 eV, so the permittivity is a rough one, from a coarse k-mesh that avoids the points of high symmetry.", "At a charge of 0 or above, the vacancy's holes can bond the anions around it in many ways. So further starting structures brought those anions together, or moved one towards the empty site. The most promising new structures, if any, were also relaxed in r²SCAN, and count where it finds them clearly lower. A still lower one isn't ruled out."], "caution": "Some of these results are doubtful; see the notes after them.", "values": {"host_band_gap_eV": 0.29, "stable_charges": [0, -1, -2], "transition_levels": [{"charges": "0/-1", "above_valence_band_eV": 0.01, "below_conduction_band_eV": 0.29, "kind": "shallow acceptor"}, {"charges": "-1/-2", "above_valence_band_eV": 0.03, "below_conduction_band_eV": 0.27, "kind": "shallow acceptor"}], "formation_energy_with_fermi_level_at_valence_band_top_eV": {"0": 1.57, "-1": 1.58, "-2": 1.61}, "formation_energy_with_fermi_level_in_mid_gap_eV": 1.31, "growth_for_these_energies": {"favours_the_defect": "most", "chemical_potentials_from_elements_at_0_K_eV": {"Ca": -1.18}, "in_equilibrium_with": ["solid CaSi₂ from the Materials Project", "solid Mg₂Si from the Materials Project"]}, "opposite_growth": {"chemical_potentials_from_elements_at_0_K_eV": {"Ca": -0.21}, "in_equilibrium_with": ["solid CaMg₂ from the Materials Project", "solid Ca₂Si from the Materials Project"], "adds_to_formation_energy_eV": 0.96}}, "structure": {"cell": {"a": 7.473, "b": 4.426, "c": 8.272}, "sites": [["Ca", "4c", 0.0189, 0.25, 0.1811], ["Mg", "4c", 0.1435, 0.25, 0.5639], ["Si", "4c", 0.271, 0.25, 0.8861]], "relaxed_in": "r²SCAN", "starting_structure": "a measured one from the Crystallography Open Database"}, "ground_state": {"method": "r²SCAN", "program": "our DFT code", "energy_above_hull_meV_per_atom": 0, "magnetic_order": "none"}, "notes_on_the_results": {"notes": ["Aligned by the mean electrostatic potential, HSE06's valence-band top lies 0.13 eV below r²SCAN's, and its conduction-band bottom 0.01 eV above r²SCAN's, whose gap is 0.16 eV with the supercell's settings. Unless it is said below, a deep level stays put while those edges move, so its depth changes by that edge's shift.", "The level (0/−1) is shallow: no deeper state of its hole was found by a search that began in PBEsol, and a hydrogen-like model with a calculated band mass of 0.32 free-electron masses binds it by under 0.01 eV. The level (−1/−2) is shallow: no deeper state of its hole was found by a search that began in PBEsol, and a hydrogen-like model with a calculated band mass of 0.32 free-electron masses binds it by roughly 0.026 eV.", "At a charge of −2, its 5 nearest Si (at first 3.08 to 3.20 Å away) move about 0.1 Å outwards, its 6 nearest Mg (at first 3.29 to 3.49 Å away) move about 0.15 Å inwards, and its 2 nearest Ca (at first 3.74 Å away) move about 0.15 Å inwards.", "With the Fermi level at the valence-band top, the formation energy is 3.81 eV at a charge of +2 and 3.90 eV at +1. By these runs those charges are never stable, and in a larger cell the defect may not keep them.", "The remaining notes are on the crystal's structure and ground state.", "Learned potentials relaxed some other structures of this formula and put them higher, and DFT didn't calculate them, so one may still be lower.", "In r²SCAN, a gap as narrow as this crystal's is often half the real one, or less."]}, "run_times": {"this_property": ["Our DFT code, r²SCAN single point (12 atoms, 45 k-points): 5 s on 4 vCPUs (AMD EPYC).", "Our DFT code, HSE06 single point with band energies, 3 runs (12 atoms, 54 k-points): from 68 s (bands at 2 k-points) to 87 s (bands at 4 k-points) on 16 vCPUs (AMD EPYC), summing to 3.8 min.", "Our DFT code, r²SCAN single point with band energies (12 atoms, 72 k-points, bands at 4 k-points): 8 s on 4 vCPUs (AMD EPYC).", "Our DFT code, r²SCAN DFPT permittivity and Born charges with their ground state (12 atoms, 45 k-points): 84 s on 16 vCPUs (AMD EPYC).", "Our DFT code, r²SCAN DFPT Γ-point phonons with their ground state (12 atoms, 45 k-points): 5.2 min on 16 vCPUs (AMD EPYC).", "pydefect, finite-size charge corrections, 16 runs: 2 to 3 s each on 4 vCPUs, summing to 36 s.", "Its runs, timed or not, include those on the perfect crystal, and any on an element, but not those behind its hull of competing phases."]}}